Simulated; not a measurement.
{"material": "amorphous In₅₇Ga₃₃Zn₁₀ oxide", "nominal_atomic_percent": {"Ga": 13.47, "In": 23.27, "O": 59.18, "Zn": 4.08}, "how_its_cells_were_made": "The learned potential PET-MAD-S 1.6 cooled 6 melts of about 100 atoms (starting temperature 2900 to 3500 K) at 64 to 78 K/ps, with its pressure corrected to DFT's, to 45% of their starting temperature, and then to 300 K in a few ps. VASP, in r²SCAN+rVV10 without spin, then relaxed each glass's atoms and volume at 0 K. Springs kept the hot anions from pairing. So fast a quench leaves more disorder than a real glass has, and the composition may really crystallise or unmix.", "cell": "Number 4 of 6. One cell's values scatter about the glass's.", "atoms_in_the_cell": {"Ga": 14, "In": 24, "O": 61, "Zn": 4}, "structure": {"method": "A learned potential's quench, last relaxed in r²SCAN+rVV10 by our DFT code.", "cubic_cell_side_angstrom": 11.021, "positions_angstrom": {"Ga": [[0.56, 3.22, 5.94], [1.24, 9.56, 4.58], [9.33, 0.82, 5.42], [1.52, 3.93, 8.85], [2.99, 9.11, 8.75], [10.46, 5.52, 10.47], [1.2, 0.44, 6.76], [4.81, 4.3, 10.57], [6.5, 4.06, 8.03], [7.84, 0.12, 10.43], [4.77, 6.63, 8.51], [1.7, 10.94, 1.49], [7.91, 4.63, 10.75], [3.06, 7.39, 6.0]], "In": [[0.16, 8.1, 7.6], [5.81, 1.98, 5.6], [9.62, 10.42, 2.02], [5.93, 9.49, 7.36], [8.45, 5.15, 3.04], [2.48, 2.74, 0.51], [5.57, 1.83, 1.08], [4.93, 4.51, 2.95], [8.73, 8.53, 4.98], [8.14, 2.02, 3.0], [6.24, 6.57, 5.57], [0.45, 3.78, 2.63], [2.58, 6.22, 0.13], [6.08, 10.15, 3.7], [9.13, 5.17, 7.66], [7.72, 8.01, 9.48], [4.94, 9.62, 0.26], [10.24, 1.94, 10.67], [0.62, 7.6, 2.4], [10.91, 6.23, 5.2], [4.48, 1.13, 8.8], [2.98, 1.85, 3.82], [10.76, 8.92, 10.64], [7.5, 8.02, 1.57]], "O": [[8.03, 9.39, 3.15], [10.81, 8.23, 4.39], [9.76, 0.67, 3.66], [6.05, 0.45, 10.66], [2.97, 4.71, 9.68], [2.71, 8.33, 4.47], [1.5, 3.33, 4.38], [1.25, 9.09, 9.11], [10.91, 5.78, 3.18], [6.52, 0.82, 2.58], [1.09, 2.44, 9.92], [9.67, 4.02, 0.21], [4.79, 6.29, 4.03], [8.75, 6.15, 9.72], [5.41, 0.43, 7.03], [9.55, 7.09, 6.64], [6.3, 7.49, 7.85], [6.46, 3.58, 0.24], [7.94, 6.71, 4.27], [7.89, 5.97, 1.24], [6.41, 8.8, 5.4], [1.43, 6.75, 6.56], [1.48, 1.71, 2.08], [2.01, 0.33, 5.0], [7.32, 9.99, 8.78], [8.89, 10.24, 6.19], [2.55, 7.6, 1.67], [0.68, 9.74, 6.4], [5.39, 8.85, 2.25], [5.13, 2.97, 7.51], [7.79, 1.8, 5.2], [0.17, 10.86, 0.4], [9.57, 3.46, 3.19], [1.45, 4.48, 1.01], [4.21, 2.46, 10.39], [4.21, 6.07, 6.74], [4.33, 3.29, 4.84], [7.18, 5.01, 6.61], [6.19, 7.97, 10.88], [3.69, 8.88, 6.98], [4.0, 2.74, 2.15], [9.14, 0.86, 9.31], [0.03, 5.01, 8.78], [6.83, 3.78, 3.21], [0.98, 9.84, 2.76], [8.37, 9.59, 0.23], [4.31, 5.28, 1.02], [9.68, 8.72, 8.89], [3.52, 7.45, 9.52], [9.97, 8.35, 1.52], [8.06, 3.76, 8.92], [4.42, 10.06, 9.28], [10.79, 1.57, 6.42], [3.43, 10.95, 0.93], [8.76, 1.21, 0.98], [4.63, 0.46, 4.5], [1.97, 3.46, 7.13], [2.7, 0.49, 7.74], [10.25, 4.43, 6.01], [5.67, 5.22, 9.24], [0.52, 6.89, 10.95]], "Zn": [[3.95, 7.71, 2.97], [9.08, 10.46, 8.05], [3.69, 4.11, 6.51], [3.68, 10.72, 6.06]]}}, "density": {"method": "The volume that VASP's r²SCAN+rVV10 gave after the learned potential's quench.", "known_error": "It was 4% from the measured density (root mean square) in 45 oxide glasses and dense films.", "g_per_cm3": 6.16}, "thermal_conductivity": {"method": "Calculated by the harmonic theory of Allen and Feldman, in r²SCAN+rVV10 without spin, by our plane-wave PAW DFT code. That relaxed the cell's atoms again at its volume, to 0.003 eV/Å, and found its force constants by perturbation theory, at 500 eV and Γ. They were interpolated to 4×4×4 wavevectors, with the long-ranged forces of the Born charges. A mode's diffusivity sums its couplings to the others by the heat flux, and we gave that sum's delta function a Gaussian's standard deviation of 0.97 meV, which is four spacings of the lower half of the modes. The modes have Bose–Einstein statistics, and the structure is frozen at every temperature. Anharmonicity, the long free paths of sound waves, any electrons' heat and a film's interfaces are left out.", "known_error": "It usually reads low, and it failed its check on films. For about 55 bulk oxide glasses at room temperature, it gave a median 0.8 of the measured value, and 0.65 to 1.1 for eight in ten. About a quarter of those were measured as diffusivities, which we multiplied by our own heat capacities. For 19 oxide and nitride films the median was 0.8 too, but that range was 0.5 to 1.6, and it predicted the changes between one laboratory's films no better than assuming none. In–Zn and In–Ga–Zn oxides read 0.45 to 0.75, and no oxide of Hf or Zr could be checked. Other temperatures are nearly unchecked, and the cold values can be much lower still, as Si₃N₄'s was at 100 K.", "at_300_k_w_per_m_k": 0.731, "along_x_y_and_z_at_300_k_w_per_m_k": [0.751, 0.702, 0.741], "by_temperature_w_per_m_k": {"100 K": 0.428, "150 K": 0.551, "200 K": 0.634, "250 K": 0.692, "300 K": 0.731, "400 K": 0.78, "500 K": 0.806, "600 K": 0.822}}, "dielectric_response": {"method": "Perturbation theory in r²SCAN+rVV10 by our DFT code, on a shifted 2×2×2 mesh, with the ions' part from the harmonic modes at Γ. One soft mode can dominate that part in a cell.", "known_error": "These weren't themselves checked against measurements. In 356 oxide cells both constants were a median 2% above those of a method in VASP, whose static constant erred by about 25% against measured oxides. That one was 1.6 to 1.8 times too high for five of nine films with much La or Zr, and only 0.4 to 0.6 of the four highest measured constants, those of Nb₂O₅, SrTa₂O₆, LaLuO₃ and a bismuth borate.", "electronic_dielectric_constant": 4.14, "static_dielectric_constant": 13.9, "mean_born_charges_e": {"Ga": 2.88, "In": 3.22, "O": -2.07, "Zn": 2.12}}, "run_times": ["r²SCAN+rVV10 relaxation, perturbation theory with a field and Allen–Feldman sums in our DFT code (103 atoms): 761 s on 16 vCPUs (AMD EPYC)."]}